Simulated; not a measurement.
{"formula": "Rb4KHg3F12", "space_group": "Im-3m", "property": "band gap", "method": {"name": "HSE06, without phonons or spin–orbit coupling", "program": "dft", "known_error": "In our tests HSE06 and r²SCAN disagreed on which magnets are half-metals, as on Co₂MnSi and Co₂FeSi, and we have no test of one spin's gap against measurement."}, "notes": ["HSE06 exaggerates a metal's splitting of the spins, and can make a half-metal of one that really has no such gap, or no moments.", "The calculation keeps the crystal's symmetry, so it could miss a gap that needs orbitals or charges to order, or atoms to pair.", "The remaining notes are on the crystal's structure and ground state.", "Without a U, r²SCAN can turn an insulating oxide or halide with moments into a metal.", "r²SCAN can give a metal moments that are too large, or that the real one lacks, and can choose the wrong order."], "caution": "The crystal's structure or ground state is in some doubt; see the notes after the results.", "values": {"band_gap_eV": 0.0, "gap_of_one_spin_eV": 4.1, "sizes_of_the_largest_moments_within_atomic_spheres_μB": {"Hg": 0.12}}, "structure": {"cell": {"a": 9.161}, "sites": [["Rb", "8c", 0.25, 0.25, 0.25], ["K", "2a", 0, 0, 0], ["Hg", "6b", 0, 0.5, 0.5], ["F", "12d", 0.25, 0, 0.5], ["F", "12e", 0.2686, 0, 0]], "relaxed_in": "r²SCAN", "starting_structure": "a calculated one from the Alexandria database"}, "ground_state": {"method": "r²SCAN", "program": "dft", "energy_above_hull_meV_per_atom": 1, "band_gap_eV": 0.0, "band_gap_with_spin_orbit_eV": 0.0, "magnetic_order": "ferromagnetic", "kind_of_order_is_decided_in_this_method": false}, "notes_on_the_results": {"notes": ["It is a half-metal in HSE06: the majority spin has a gap of 4.10 eV, with the Fermi level about 0.5 eV above the gap's lower edge.", "In r²SCAN it is a half-metal too.", "The remaining notes are on the crystal's structure and ground state.", "The ground state's Fermi level lies about 0.2 eV below a gap of about 2.6 eV, with 1 hole between them for every 20 atoms. A functional without exact exchange, or a high symmetry, can spread out a carrier that the real crystal traps."]}, "run_times": {"this_property": ["HSE06 single point with band energies (20 atoms, 4×4×4 k-mesh, bands at 2 k-points, spin-polarised): 1.7 min on 16 vCPUs (Intel Xeon)."]}}